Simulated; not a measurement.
{"formula": "CsAuTe", "space_group": "Pmma", "property": "orbital make-up of the electronic states", "method": {"name": "r²SCAN+rVV10, with Löwdin's projections of the states", "program": "our DFT code", "known_error": "In our tests on 61 crystals, our DFT code and VASP agreed within 0.05 eV on a centre and 1 point on a share nine times in ten, but another choice of orbitals often changes a share by 10 to 60% of itself, and typically moves a centre by 0.1 eV, or by 0.3 for an early metal's d and 0.7 for a metal's p."}, "notes": ["Our DFT code projects the states on free atoms' orbitals, made orthogonal by Löwdin's method, and our own script averages over energy, so counts and shares are approximate.", "A shell's centre is the mean energy of the middle 80% of its filled states, over all its element's atoms, and its marks are the means around their 10% and 90% points. Its count includes its share of the bonds, so a formally empty shell has one too.", "Energies are from the valence-band top, and states are counted down to −12 eV, or −17 for Cs 5p, Te 5s and Te 5p. A shell may have gaps between its marks, so its centre is a mean and needn't be a level. Weight in a distant band can pull a mark far out, and the centre too.", "The shares of the highest filled and the lowest empty state are means over any states that are degenerate with them. Those within 0.3 eV can differ, since a flatter band nearby can outweigh that state.", "The empty d shell of Cs isn't projected on, so the other atoms' shares take in part of that weight.", "These states are calculated without spin–orbit coupling, which would split Au 5d, Cs 5p and Te 5p.", "The remaining notes are on the crystal's structure and ground state.", "The gap in r²SCAN+rVV10 is typically 20 to 30% too narrow, by our tests.", "With spin–orbit coupling a gap in r²SCAN+rVV10 is usually too narrow, so it needn't be nearer the real one than the gap without."], "caution": "Some of these results are doubtful; see the notes after them.", "structure": {"cell": {"a": 6.049, "b": 5.32, "c": 7.251}, "sites": [["Cs", "2e", 0.25, 0, 0.2883], ["Au", "2b", 0, 0.5, 0], ["Te", "2f", 0.25, 0.5, 0.7054]], "relaxed_in": "r²SCAN+rVV10", "starting_structure": "a calculated one from the Materials Project"}, "values": {"filled_shells": {"Cs 5p": {"electrons_per_atom": 6.0, "centre_eV": -8.78, "lower_mark_eV": -9.0, "upper_mark_eV": -8.6}, "Au 5d": {"electrons_per_atom": 9.8, "centre_eV": -3.65, "lower_mark_eV": -4.9, "upper_mark_eV": -2.4}, "Te 5s": {"electrons_per_atom": 1.8, "centre_eV": -10.78, "lower_mark_eV": -11.4, "upper_mark_eV": -7.0}, "Te 5p": {"electrons_per_atom": 4.8, "centre_eV": -1.94, "lower_mark_eV": -4.8, "upper_mark_eV": -0.6}}, "shares_within_0.3_eV_of_the_valence_band_top_percent": {"Te 5p": 78, "Au 5d": 16, "the rest": 5}, "shares_within_0.3_eV_of_the_conduction_band_bottom_percent": {"Te 5p": 7, "Te 5s": 1, "Au 5d": 1, "the rest": 91}, "shares_of_the_highest_filled_state_percent": {"Te 5p": 86, "Au 5d": 13, "the rest": 1}, "shares_of_the_lowest_empty_state_percent": {"Te 5s": 1, "the rest": 99}}, "ground_state": {"method": "r²SCAN+rVV10", "program": "our DFT code", "energy_above_hull_meV_per_atom": 0, "magnetic_order": "none"}, "notes_on_the_results": {"notes": ["The highest energy at which Cs 5p holds most of the states is −8.53 eV, and the next band begins 2.85 eV above that.", "The rest of the states lies in shells that aren't named, such as most elements' outer s, or in no orbital, as between the atoms. At the conduction-band bottom it is so large that the named shells are a poor description. Most metals' empty p shells aren't projected on, so their neighbours' counts and shares take in part of that weight.", "The remaining notes are on the crystal's structure and ground state.", "The crystal's relaxation moved far from the starting structure.", "Learned potentials relaxed some other structures of this formula and put them higher, and DFT didn't calculate them, so one may still be lower."]}, "run_times": {"this_property": ["Our DFT code, r²SCAN+rVV10 single point with density of states (6 atoms, 80 k-points, 792-point k-mesh for the density of states): 13 s on 16 vCPUs (AMD EPYC)."]}}